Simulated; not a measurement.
{"formula": "BaAgZr2F11", "space_group": "I4_1/a", "property": "vacancy", "of": {"defect": "Ba vacancy", "charge": 0}, "method": {"name": "r²SCAN supercell, relaxed in a fixed cell", "program": "dft", "known_error": "In 25 pure metals the vacancy's energy was 0.3 eV from the measured one on average and up to 1.1 eV off, and five vacancies other than O's in compounds with a gap were 0.2 to 1.1 eV too low; no alloy or metallic compound was checked, and of magnetic compounds only two oxides, whose O vacancies were 0.3 and 0.9 eV too high."}, "notes": ["Only the neutral defect was calculated, though in a crystal with a gap a charged one may cost less.", "The remaining notes are on the crystal's structure and ground state.", "r²SCAN puts Cu's and Ag's filled d levels too high, so such a compound's gap is typically 1 to 2 eV too narrow, and can close."], "structure": {"origin_choice": 2, "cell": {"a": 8.228, "c": 24.222}, "sites": [["Ag", "8e", 0, 0.25, 0.0042], ["Ba", "8e", 0, 0.25, 0.5373], ["Zr", "16f", 0.1407, 0.0351, 0.8739], ["F", "8e", 0, 0.25, 0.372], ["F", "16f", 0.0695, 0.0436, 0.0764], ["F", "16f", 0.0714, 0.036, 0.1738], ["F", "16f", 0.1077, 0.4327, 0.4516], ["F", "16f", 0.123, 0.4452, 0.2999], ["F", "16f", 0.1148, 0.4418, 0.6282]], "relaxed_in": "r²SCAN", "starting_structure": "a guess, made by putting other elements into another crystal's structure, and relaxing or resizing it with learned potentials"}, "values": {"formation_energy_with_its_atom_put_in_its_element_eV": null, "element_as": null, "change_of_net_moment_muB": null}, "ground_state": {"method": "r²SCAN", "program": "dft", "energy_above_hull_meV_per_atom": 0, "magnetic_order": "none"}, "notes_on_the_results": {"notes": ["Its energy isn't settled. The electrons or holes that it frees crowd the bands of so small a supercell, which can make its energy far too high. In a supercell of 120 atoms that repeats every 11.6 Å, the calculation gave 10.39 eV for the vacancy, against bcc Ba (space group Im-3m). That is after 1.22 eV was taken off, by an estimate, for electrons or holes that crowd the bands. A lone vacancy's energy in this crystal may be very different, so nothing here counts as a value. A learned potential (PET-OMat) gave DFT its first guess. Four further starting structures for DFT had a new bond between two of the vacancy's anions. Those gave no clearly lower form."]}, "run_times": {"this_property": ["The learned potential PET-OMat, relaxations of a supercell with a vacancy (119 atoms, 1 defect position): 78 s on 16 vCPUs (Intel Xeon).", "r²SCAN relaxation in a fixed cell, 13 runs (6 k-points): from 61 s (120 atoms, 6 steps) to 7.4 min (119 atoms, spin-polarised, 5 steps) on 16 vCPUs (Intel Xeon), summing to 51 min.", "r²SCAN single point, 15 runs: from 26 s (60 atoms, 24 k-points) to 4.0 min (119 atoms, 6 k-points, spin-polarised) on 16 vCPUs, summing to 36 min.", "r²SCAN single point (60 atoms, 12 k-points): 34 s on 4 vCPUs (Intel Xeon).", "Together these used 23 vCPU-hours.", "Its runs, timed or not, include those on the perfect crystal, but not any shared ones behind its element's energy."]}}